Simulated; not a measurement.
{"what": "the Si 2p and O 1s XPS lines at a defect", "defect": "a vacancy of O", "place": "1.8 Å into the amorphous SiO₂ from interface 1, strained Si₀.₇₅Ge₀.₂₅(001) under SiO₂", "stack": "SiO₂ on strained Si₀.₇₅Ge₀.₂₅(001)", "series": ["XPS lines: the O vacancy in a stack of SiO₂ on strained Si₀.₇₅Ge₀.₂₅(001), by its depth at interface 1, strained Si₀.₇₅Ge₀.₂₅(001) under SiO₂"], "model": "The clean cell has 208 atoms and is 10.9 × 10.9 Å in the plane. It repeats 18 Å of Si₀.₇₅Ge₀.₂₅ and 12 Å of amorphous SiO₂, with no vacuum. In the plane the Si₀.₇₅Ge₀.₂₅ has r²SCAN's lattice constant of Si (a = 5.444 Å). The alloy is ordered, but its atoms that bond to the film's anions are all Si, and so are those that bear H. Its band edges are those of a 16-atom cell of another order, which in r²SCAN lay within 0.06 eV (about 10% of the gap) of the mean of six random 64-atom ones. The film is one small, fully bonded network of about 2.2 g/cm³, which stands in for the glass. The channel's atoms with one, two and three bonds to O number 2, 5 and 2 at interface 1, and 2, 5 and 0 at interface 2. The cell has the bonds of a model of SiO₂ on Si(001). That is one of 48 networks that were annealed by switching bonds under a model of springs, with six H atoms on chosen sorts of site. The learned potential PET-MAD relaxed the lowest, and r²SCAN chose among eight for a low energy, a clean gap, a small field in the channel and a usual density. The cell was aged until 47 anneals and pushes with PET-MAD proposed nothing that r²SCAN put 0.01 eV lower. r²SCAN then relaxed its atoms and its period. A real interface has many local structures, and this is only one. The disorder of so small a cell leaves a built-in field of about 0.5 V/nm in the film, in HSE06, which shifts its levels with depth. The alloy's order has two planes of pure Si and two of half Ge in turn, which a trend with depth will follow. The three planes beside interface 2 have no Ge.", "method": "XPS binding energies by ΔSCF in VASP 6.6.1, with plane waves to 420 eV and PAW potentials, in the screened hybrid HSE06, the meta-GGA r²SCAN and the GGA PBEsol, each self-consistent. A binding energy is the total energy with one core electron taken from one atom, less the ground state's, with the atoms held. The valence electrons relax about the hole. The hole is spherical and has no spin, and the other core electrons are frozen, so there are no multiplets, spin–orbit splittings, satellites or widths. The structures were relaxed beforehand in our DFT code's HSE06. The runs have the one k-point (¼, ¼, ¼). The electron leaves the cell, and the hole's periodic images are removed by this study's own solution of Komsa and Pasquarello's model, with the layers' calculated optical permittivities. That leaves a lone hole at its nearest interface, with the thick layer on each side going on for ever, and with any layer of under 8.5 Å between them as it is. No layer has free carriers. The defect has the lowest form that a search found near its site, from starts that were built by rule or proposed by learned potentials. It's named as it was built, and its bonds show what it became. Only a few of the added and near atoms have a hole. Most near ones were picked for a bond to an added atom or for the largest change of their potential in our DFT code, so they aren't typical. Each charge has the spin that a search for lower electronic states found in our DFT code, and keeps it with the hole. Of the charges that stayed at the defect, those given are up to three that HSE06 has lowest as the Fermi level crosses the gap of Si₀.₇₅Ge₀.₂₅, with the one at its top, and the neutral one of a bare O vacancy. None under −4 was tried, and those over +4 only for some impurities and added protons. The defect's own images are removed by that model too, with static permittivities, and its cell is lined up with the clean stack at the far atoms. The PAW files are Ge_d_GW, H, O and Si_GW. VASP's warning from BRMIX comes once, as a charged cell's run starts from neutral atoms' densities, and is harmless there. Where mixing didn't settle, a run went on by direct minimisation, and any error from FEXCP is that first try's.", "known_errors": "Against measurements, this study's HSE06 values (r²SCAN's at metals) were off on average by 0.32 eV (28.4%) in 55 shifts of atoms at interfaces or defects (with the right sign in 50 of the 51 of 0.3 eV or more), 0.33 eV (12.1%) in 16 shifts between layers (with the right sign in 16 of the 16 of 0.3 eV or more) and 0.42 eV (42% of a typical shift of 1 eV) in 38 lines counted from another element's or from a metal's Fermi level. Our marks are 25% with nine right signs in ten for each of the first two groups, and 0.5 eV for the third. By those, the first misses. Without GeO₂'s values, whose miss led us to change Ge's PAW file, the first group was 0.29 eV (26.6%) off, and the first misses. 49 more measured values have no calculated one. A measured peak's assignment to a bonding is itself often inferred, and some were measured on another shell, as Ga's and Ge's 3d. Of the shifts in the first two groups, Si's 36 were 0.20 eV (10.8%) off; O's 12 were 0.50 eV (32.1%) off. As a test of the frozen core, HSE06's shifts between gas molecules were set against all-electron ΔSCF in PySCF: Si 2p was, on average over 5 shifts, 0.26 eV (12%) too large; O 1s was, on average over 15 shifts, 0.02 eV (1%) off. In r²SCAN, a cell of twice the area moved six shifts in three clean stacks by up to 0.04 eV (4% of a shift of 1 eV), and a 4 × 4 mesh of k-points by up to 0.01. A shift between two layers includes this model's interface dipole. Its error can only be judged from the band offsets, which have the functional's own error too. Over this study's defects the size checks average 0.02, 0.03 and 0.07 eV at charges 0, ±1 and ±2 (about 9, 3 and 6% of the initial-state changes), though far-reaching forms have none. At ±3 and ±4, where few have one, the correction for the defect's images averages 0.4 eV (25%). No higher charge has one, so those are the least sure. ", "conventions": "A shift is positive where the binding energy is higher, and counts from a layer's mean line in the clean stack: Si 2p from that of the Si₀.₇₅Ge₀.₂₅ and O 1s from that of the amorphous SiO₂. A mean line is that of the layer's regular inner atoms, with their mean initial state and the mean screening of up to three of them. A shift's initial-state part is that of the core's Kohn–Sham level in the ground state, and its final-state part is the rest, which comes from how the hole is screened. Each binding energy is calculated as a difference from the same line in a gas, and put on an absolute scale by the measured Si 2p at 107.3 eV in SiH₄ (as given in Ozaki, arXiv:1607.05544, 2016) and O 1s at 539.9 eV in H₂O (as given in Huang, J. Chem. Theory Comput., 20, 7990, 2024). A shift uses no measured value. The valence edge of Si₀.₇₅Ge₀.₂₅ is its bulk's, at the layer's middle in the clean stack, in each functional's own bands, and a crystal's includes spin–orbit coupling. Its distance from this cell's last filled level is our DFT code's, with r²SCAN's for PBEsol. A measurement from the Fermi level is higher by that level's height over the edge. An IAO charge is an atom's charge in our DFT code's intrinsic atomic orbitals, in HSE06, without the hole. Atoms keep their numbers in the clean stack. A depth counts from the plane that divides two layers, which an interface's own atoms can lie on either side of. Both interfaces are strained Si₀.₇₅Ge₀.₂₅(001) under SiO₂. Added atoms follow the last. A change is an atom's binding energy with the defect, less its own in the clean stack. Places in Å count from the defect's centre, with z across the layers. A size check is what a cell of twice the area, relaxed again, would add to a line's initial-state part, going by the potential at that atom in our DFT code's HSE06. The values don't include it.", "mean_lines_of_the_clean_stack": [{"line": "Si 2p", "layer": "Si₀.₇₅Ge₀.₂₅", "inner_atoms": 56, "of_which_a_hole_counts_in_the_mean": 1, "shift_eV": "the zero", "Si 2p binding energy from the valence edge of Si₀.₇₅Ge₀.₂₅, eV": {"HSE06": 99.41, "r²SCAN": 99.53, "PBEsol": 99.84}, "standard_deviation_of_their_initial_state_shifts_in_PBEsol_eV": 0.09, "slope_of_the_layer's_initial_state_shifts_along_z_in_PBEsol_eV_per_nm": -0.04, "part of the line that is screening by the other layers, in the continuum model, eV": 0.02}, {"line": "Si 2p", "layer": "amorphous SiO₂", "inner_atoms": 17, "of_which_a_hole_counts_in_the_mean": 3, "shift_eV": {"HSE06": 4.19, "r²SCAN": 4.3, "PBEsol": 3.9}, "Si 2p binding energy from the valence edge of Si₀.₇₅Ge₀.₂₅, eV": {"HSE06": 103.6, "r²SCAN": 103.83, "PBEsol": 103.75}, "standard_deviation_of_their_initial_state_shifts_in_PBEsol_eV": 0.22, "slope_of_the_layer's_initial_state_shifts_along_z_in_PBEsol_eV_per_nm": 0.67, "part of the line that is screening by the other layers, in the continuum model, eV": -0.24}, {"line": "O 1s", "layer": "amorphous SiO₂", "inner_atoms": 28, "of_which_a_hole_counts_in_the_mean": 3, "shift_eV": "the zero", "O 1s binding energy from the valence edge of Si₀.₇₅Ge₀.₂₅, eV": {"HSE06": 532.59, "r²SCAN": 532.88, "PBEsol": 533.03}, "standard_deviation_of_their_initial_state_shifts_in_PBEsol_eV": 0.15, "slope_of_the_layer's_initial_state_shifts_along_z_in_PBEsol_eV_per_nm": 0.67, "part of the line that is screening by the other layers, in the continuum model, eV": -0.24}], "the_same_atoms_in_the_clean_stack": [{"atom": "Si105", "place": "0.6 Å into the amorphous SiO₂ from interface 1", "bonds_angstrom": {"O200": 1.646, "O174": 1.652, "Si100": 2.304, "Ge103": 2.394}, "iao_charge": 1.06, "Si 2p shift, eV": {"HSE06": 1.81, "r²SCAN": 1.84, "PBEsol": 1.62}, "parts_of_PBEsol's_shift_eV": {"initial_state": 0.89, "final_state": 0.73}}, {"atom": "Si117", "place": "3.4 Å into the amorphous SiO₂ from interface 1", "bonds_angstrom": {"O198": 1.609, "O183": 1.613, "O206": 1.624, "O200": 1.624}, "iao_charge": 1.83, "Si 2p shift, eV": {"HSE06": 3.83, "r²SCAN": 3.93, "PBEsol": 3.54}, "parts_of_PBEsol's_shift_eV": {"initial_state": 1.39, "final_state": 2.15}}, {"atom": "O174", "place": "1.5 Å into the amorphous SiO₂ from interface 1", "bonds_angstrom": {"Si135": 1.623, "Si105": 1.652}, "bond_angles_degrees": [132], "iao_charge": -0.91, "O 1s shift, eV": {"HSE06": -0.82, "r²SCAN": -0.83, "PBEsol": -0.84}, "parts_of_PBEsol's_shift_eV": {"initial_state": 0.0, "final_state": -0.84}}], "with_the_defect": [{"charge": "0", "net_spin_moment_mu_B": 0, "Fermi levels at which our DFT code's HSE06 has it lowest of the charges that stayed at the defect, in eV over the valence edge of Si₀.₇₅Ge₀.₂₅ where that layer comes nearest, in a gap of 0.91 eV": [0.0, 0.91], "place": "1.8 Å into the amorphous SiO₂ from interface 1", "new_bonds_angstrom": {"Si105–Si117": 2.46}, "atoms_with_a_hole": [{"atom": "Si105", "which": "1.4 Å from the defect's centre", "place": "0.9 Å into the amorphous SiO₂ from interface 1", "bonds_angstrom": {"O174": 1.68, "Si100": 2.338, "Ge103": 2.436, "Si117": 2.462}, "iao_charge": 0.46, "Si 2p shift, eV": {"HSE06": 1.17, "r²SCAN": 1.15, "PBEsol": 1.03}, "parts_of_PBEsol's_shift_eV": {"initial_state": 0.62, "final_state": 0.41}, "change_eV": {"HSE06": -0.64, "r²SCAN": -0.69, "PBEsol": -0.59}, "parts_of_PBEsol's_change_eV": {"initial_state": -0.27, "final_state": -0.32}, "size_check_eV": 0.0}, {"atom": "Si117", "which": "1.4 Å from the defect's centre", "place": "3.1 Å into the amorphous SiO₂ from interface 1", "bonds_angstrom": {"O198": 1.622, "O183": 1.628, "O206": 1.641, "Si105": 2.462}, "iao_charge": 1.45, "Si 2p shift, eV": {"HSE06": 2.88, "r²SCAN": 2.94, "PBEsol": 2.63}, "parts_of_PBEsol's_shift_eV": {"initial_state": 1.3, "final_state": 1.33}, "change_eV": {"HSE06": -0.94, "r²SCAN": -1.0, "PBEsol": -0.91}, "parts_of_PBEsol's_change_eV": {"initial_state": -0.09, "final_state": -0.82}, "size_check_eV": 0.0}, {"atom": "O174", "which": "2.6 Å from the defect's centre", "place": "1.5 Å into the amorphous SiO₂ from interface 1", "bonds_angstrom": {"Si135": 1.624, "Si105": 1.68}, "bond_angles_degrees": [124], "iao_charge": -0.92, "O 1s shift, eV": {"HSE06": -1.15, "r²SCAN": -1.17, "PBEsol": -1.15}, "parts_of_PBEsol's_shift_eV": {"initial_state": -0.08, "final_state": -1.07}, "change_eV": {"HSE06": -0.32, "r²SCAN": -0.34, "PBEsol": -0.31}, "parts_of_PBEsol's_change_eV": {"initial_state": -0.08, "final_state": -0.23}, "size_check_eV": 0.0}], "near_atoms_angstrom": {"Si117": [-0.11, 0.19, 1.35], "Si105": [0.49, 0.94, -0.92], "O183": [-1.62, -0.32, 1.68], "O198": [0.85, -0.85, 2.14], "O206": [0.18, 1.67, 2.0], "O174": [1.18, 2.33, -0.29], "Ge103": [2.11, -0.4, -2.15], "Si135": [0.88, 2.91, 1.2], "Si100": [-0.8, 1.97, -2.57], "O208": [-1.72, -1.95, -2.1], "O201": [3.17, -1.28, 1.23], "Si125": [3.32, -1.56, -0.37], "Si137": [2.29, -1.42, 2.59], "Si126": [-2.34, -1.4, 2.65], "O203": [0.28, -3.56, -1.42], "O190": [-3.62, -0.31, -1.32], "H106": [-1.76, 2.91, -1.92]}, "PBEsol's initial-state changes of the near atoms' lines, with no hole, eV": {"Si117 2p": -0.09, "Si105 2p": -0.27, "O183 1s": 0.07, "O198 1s": 0.03, "O206 1s": -0.01, "O174 1s": -0.08, "Ge103 2p": 0.06, "Si135 2p": -0.12, "Si100 2p": 0.11, "O208 1s": 0.05, "O201 1s": -0.08, "Si125 2p": -0.06, "Si137 2p": -0.01, "Si126 2p": 0.08, "O203 1s": 0.02, "O190 1s": -0.01}}], "agreement_of_the_functionals_on_the_changes": {"margin": 0.1, "all methods": {"on_each_atom's_sign": {"agree": 3, "disagree": 0}, "on_each_pair's_order": {"agree": 3, "disagree": 0}}, "r²SCAN against HSE06": {"on_each_atom's_sign": {"agree": 3, "disagree": 0}, "on_each_pair's_order": {"agree": 3, "disagree": 0}, "mean_difference": -0.0433, "mean_absolute_difference_as_percent_of_the_mean_size": 6.8, "mean_absolute_difference_in_changes_between_atoms_as_percent_of_their_mean_size": 6.5}, "PBEsol against HSE06": {"on_each_atom's_sign": {"agree": 3, "disagree": 0}, "on_each_pair's_order": {"agree": 3, "disagree": 0}, "mean_difference": 0.03, "mean_absolute_difference_as_percent_of_the_mean_size": 4.7, "mean_absolute_difference_in_changes_between_atoms_as_percent_of_their_mean_size": 6.5}}, "median minutes for one hole on 32 CPUs, with each functional starting from the last one's orbitals": {"PBEsol": 3.5, "r²SCAN": 4.2, "HSE06": 19.1}, "run_times": ["single points of the ground state in VASP, in PBEsol, then r²SCAN, then HSE06, 2 runs (207 to 208 atoms): 1,937 to 2,430 s each on 32 vCPUs (AMD EPYC).", "single points with a core hole in VASP, in PBEsol, then r²SCAN, then HSE06, 13 runs (207 to 208 atoms): 1,120 to 2,972 s each on 32 vCPUs (AMD EPYC, Intel Xeon)."]}